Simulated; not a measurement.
{"formula": "CsCdBr3", "space_group": "P6_3/mmc", "property": "point defect", "of": {"defect": "Br vacancy"}, "method": {"name": "DD-RSH-CAM supercell at one k-point, with the atoms held where r²SCAN+rVV10 left them after a search in PBEsol, and corrected for its size", "program": "VASP 6.6.1, with our DFT code for the band gap and the permittivities, and pydefect 0.10.1 for the correction", "known_error": "Seven anion vacancies' levels were 0.2 eV from measured ones on average."}, "notes": ["Charges from +1 to −1 were calculated, in a supercell of 50 atoms whose images lie 10.1 Å apart. There, at one mean-value k-point, away from Γ, VASP relaxed seven defect structures with PBEsol, and then, with r²SCAN+rVV10, the best at each charge that the defect held. A relaxation stops, often at its first step in the second functional, once it is predicted to gain under 4 meV more in the first or 8 meV in the second, and that gain is counted. One that runs out of steps may have up to 50 meV left. The size correction (after Kumagai and Oba) uses a static permittivity of 6.8 to 10.9 by axis.", "The remaining notes are on the crystal's structure and ground state.", "The gap of a halide in r²SCAN+rVV10 is typically 25 to 35% too narrow, by our tests."], "values": {"host_band_gap_eV": 5.73, "stable_charges": [1, -1], "transition_levels": [{"charges": "+1/-1", "above_valence_band_eV": 4.07, "below_conduction_band_eV": 1.67}]}, "structure": {"cell": {"a": 7.637, "c": 6.656}, "sites": [["Cs", "2c", "1/3", "2/3", 0.25], ["Cd", "2a", 0, 0, 0], ["Br", "6h", 0.8321, 0.6642, 0.25]], "relaxed_in": "r²SCAN+rVV10", "starting_structure": "a measured one from the Crystallography Open Database"}, "ground_state": {"method": "r²SCAN+rVV10", "program": "our DFT code", "energy_above_hull_meV_per_atom": 0, "magnetic_order": "none"}, "notes_on_the_results": {"notes": ["VASP then ran DD-RSH-CAM on three of the defect's structures and on the perfect cell, with the atoms held. Those are the states that were stable in r²SCAN or might become so, and the hybrid hasn't tested any other charge. The valence-band top is the perfect cell's highest level, moved by r²SCAN's step from its k-point to the true top, and the gap of 5.7 eV is DD-RSH-CAM's by our DFT code. DD-RSH-CAM's share of exact exchange falls from 100% at short range to 30% at long range, which is the inverse of the crystal's electronic permittivity, and is half way between at 0.4 Å.", "As the Fermi level rises through the gap, the defect's charge goes from +1 to −1. (+1/−1) lies 4.07 eV above the valence-band top and 1.67 eV below the conduction-band bottom. It takes more than one electron at once (negative U), and there the charge 0 lies 0.14 eV higher.", "Counting from the valence-band top, the study from r²SCAN+rVV10's energies, in HSE06's gap of 4.1 eV, has (+1/−1) at 2.92 eV. That puts (+1/−1) 1.20 eV below HSE06's conduction-band bottom.", "At a charge of +1, its 2 nearest Cd (at first 2.78 Å away) move about 0.25 Å outwards. At a charge of −1, its 2 nearest Cd (at first 2.78 Å away) move by 0.5 to 0.7 Å inwards.", "The remaining notes are on the crystal's structure and ground state.", "The crystal's relaxation began in space group P6_3mc with 10 atoms in the primitive cell, and ended within 0.03 Å of the higher symmetry of space group P6_3/mmc."]}, "run_times": {"this_property": ["Our DFT code, r²SCAN DFPT permittivity and Born charges with their ground state (10 atoms, 36 k-points, further k-points of its own for the field's response): 31 s on 4 vCPUs (AMD EPYC).", "Our DFT code, RPA@r²SCAN dielectric matrix at one q-point with its ground state (10 atoms, 2 k-points, 1,402 empty bands, 150 eV screening cutoff): 37 s on 16 vCPUs (AMD EPYC).", "Our DFT code, DD-RSH-CAM single point (10 atoms, 3×3×3 k-mesh): 25 s on 16 vCPUs (AMD EPYC).", "Our DFT code, DD-RSH-CAM's screened stand-in single point with band energies (10 atoms, 3×3×3 k-mesh, bands at 1 k-point): 77 s on 16 vCPUs (Intel Xeon).", "Our DFT code, r²SCAN single point, 2 runs (10 atoms): 8 s (36 k-points) and 14 s (150 k-points) on 4 vCPUs (AMD EPYC).", "Our DFT code, r²SCAN single point with band energies, 2 runs (10 atoms, 36 k-points): 10 s (bands at 8 k-points) and 17 s (bands at 40 k-points) on 4 vCPUs (AMD EPYC).", "Our DFT code, HSE06 single point with band energies (10 atoms, 3×3×3 k-mesh, bands at 1 k-point): 64 s on 16 vCPUs (Intel Xeon).", "Our DFT code, r²SCAN single point with band energies (10 atoms, 80 k-points, bands at 4 k-points): 14 s on 4 vCPUs (Intel Xeon 6975P-C).", "Our DFT code, r²SCAN DFPT Γ-point phonons, permittivity and Born charges with their ground state (10 atoms, 36 k-points, further k-points of its own for the field's response): 2.8 min on 4 vCPUs (Intel Xeon Platinum 8175M).", "pydefect, finite-size charge corrections, 8 runs: 2 to 3 s each on 4 vCPUs (AMD EPYC), summing to 20 s.", "Its runs, timed or not, include those on the perfect crystal, and the semilocal search for the defect's structures."]}}